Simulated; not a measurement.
{"formula": "HfPd8Ga2", "space_group": "C2/m", "property": "Bader charges", "method": {"name": "r²SCAN, with Bader's analysis of the density", "program": "our DFT code", "known_error": "In our tests on over 100 crystals, our DFT code's and VASP's mean charges of an element differed by 0.01 e in the median, and by about 0.3 e at most, in perchlorates, where our DFT code's match a calculation with all the electrons."}, "notes": ["Sites are numbered by element in the order of the structure's list, and are given only where an element's atoms differ by 0.05 e or more.", "A Bader charge is not an oxidation state: in a salt it's usually smaller, and in an alloy it also counts how the atoms share the space.", "Our own script averages the atoms' charges, and gives any maximum of the density on a bond between two like atoms of a non-metal or metalloid to those atoms.", "Electrons between the atoms, as in an electride, count as an atom's unless the density has a maximum there.", "The values leave out spin–orbit coupling."], "values": {"mean_charges_e": {"Hf": 1.87, "Pd": -0.4, "Ga": 0.66}, "charges_of_unlike_sites_e": {"Pd1": -0.39, "Pd2": -0.37, "Pd3": -0.45, "Pd4": -0.38}, "mean_basin_volumes_Å3": {"Hf": 12.5, "Pd": 16.5, "Ga": 11.6}}, "structure": {"cell": {"a": 13.845, "b": 4.087, "c": 6.4, "beta": 112.38}, "sites": [["Hf", "2a", 0, 0, 0], ["Pd", "4i", 0.1074, 0, 0.4658], ["Pd", "4i", 0.1785, 0, 0.9309], ["Pd", "4i", 0.3463, 0, 0.781], ["Pd", "4i", 0.462, 0, 0.2692], ["Ga", "4i", 0.2888, 0, 0.3393]], "relaxed_in": "r²SCAN", "starting_structure": "a calculated one from the Alexandria database"}, "ground_state": {"method": "r²SCAN", "program": "our DFT code", "energy_above_hull_meV_per_atom": 77, "magnetic_order": "none"}, "run_times": {"this_property": ["Our DFT code, r²SCAN single point with Bader charges (11 atoms, 560 k-points): 11 s on 16 vCPUs (AMD EPYC)."]}}